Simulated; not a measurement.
{"material": "amorphous Sn₅₆Hf₂₃Al₂₁ oxide", "nominal_atomic_percent": {"Al": 7.25, "Hf": 7.94, "O": 65.46, "Sn": 19.34}, "how_its_cells_were_made": "The learned potential PET-MAD-S 1.6 cooled 6 melts of about 100 atoms (starting temperature 3400 to 4300 K) at 75 to 95 K/ps, with its pressure corrected to DFT's, to 45% of their starting temperature, and then to 300 K in a few ps. VASP, in r²SCAN+rVV10 without spin, then relaxed each glass's atoms and volume at 0 K. Springs kept the hot anions from pairing. So fast a quench leaves more disorder than a real glass has, and the composition may really crystallise or unmix.", "cells": 6, "density": {"method": "The volume that VASP's r²SCAN+rVV10 gave after the learned potential's quench.", "known_error": "It was 4% from the measured density (root mean square) in 45 oxide glasses and dense films.", "g_per_cm3": 6.68}, "thermal_conductivity": {"method": "Calculated by the harmonic theory of Allen and Feldman, in r²SCAN+rVV10 without spin, by our plane-wave PAW DFT code. That relaxed each cell's atoms again at its volume, to 0.003 eV/Å, and found its force constants by perturbation theory, at 500 eV and Γ. They were interpolated to 4×4×4 wavevectors, with the long-ranged forces of the Born charges. A mode's diffusivity sums its couplings to the others by the heat flux, and we gave that sum's delta function a Gaussian's standard deviation of 1.2 to 1.3 meV, which is four spacings of the lower half of the modes. The modes have Bose–Einstein statistics, and the structure is frozen at every temperature. Anharmonicity, the long free paths of sound waves, any electrons' heat and a film's interfaces are left out.", "known_error": "It usually reads low, and it failed its check on films. For about 55 bulk oxide glasses at room temperature, it gave a median 0.8 of the measured value, and 0.65 to 1.1 for eight in ten. About a quarter of those were measured as diffusivities, which we multiplied by our own heat capacities. For 19 oxide and nitride films the median was 0.8 too, but that range was 0.5 to 1.6, and it predicted the changes between one laboratory's films no better than assuming none. In–Zn and In–Ga–Zn oxides read 0.45 to 0.75, and no oxide of Hf or Zr could be checked. Other temperatures are nearly unchecked, and the cold values can be much lower still, as Si₃N₄'s was at 100 K.", "numerical_tests": "In tests on three to fourteen oxide cells each, other k-points, a higher cutoff or HSE06 moved the value at 300 K by under 2%. Twice the atoms moved Al₂O₃'s by 2%, and SiO₂'s by −1 ± 8%. VASP's force constants, with our own sum, agreed within 3% in two cells.", "cautions": ["Some of these results are doubtful; see the notes after them."], "at_300_k_w_per_m_k": 0.8, "its_standard_error_over_the_cells": 0.01, "by_cell_at_300_k_w_per_m_k": {"1": 0.843, "2": 0.792, "3": 0.76, "4": 0.829, "5": 0.79, "6": 0.783}, "thermal_diffusivity_at_300_k_mm2_per_s": 0.325, "by_temperature_w_per_m_k": {"100 K": 0.402, "150 K": 0.551, "200 K": 0.662, "250 K": 0.742, "300 K": 0.8, "400 K": 0.873, "500 K": 0.914, "600 K": 0.938}, "notes_on_the_results": {"cautions": ["In cell 6, the Bragg reflections are near or over our limit for a glass, so there may be some crystalline order.", "In cell 4, some interpolated modes away from Γ are imaginary, and are left out."]}}, "minimum_thermal_conductivity": {"method": "Cahill and Pohl's formula, for comparison, with the speeds of sound from Voigt's averages of VASP's r²SCAN+rVV10 elastic constants. For those a learned potential proposed how the ions follow a strain.", "known_error": "For about 75 oxides and nitrides, the value at 300 K was a median 1.0 times the measured one, and 0.7 to 1.6 for eight in ten. Such cells' Young's moduli average about a fifth under the measured ones, so the speeds are probably a tenth low.", "longitudinal_and_transverse_speeds_km_per_s": [5.19, 2.77], "at_300_k_w_per_m_k": 0.99, "at_high_temperature_w_per_m_k": 1.1}, "thermodynamics": {"method": "Our harmonic sums over the same r²SCAN+rVV10 modes of our DFT code, at constant volume.", "known_error": "They weren't checked against measurements. They leave out anharmonicity, expansion, the glass transition and the configurational entropy.", "heat_capacity_j_per_g_k": {"100 K": 0.146, "150 K": 0.223, "200 K": 0.285, "250 K": 0.333, "300 K": 0.369, "400 K": 0.416, "500 K": 0.443, "600 K": 0.459}, "vibrational_entropy_at_300_k_j_per_k_and_mole_of_atoms": 18.7, "zero_point_energy_mev_per_atom": 72.7}, "vibrations": {"method": "Our sums over the same harmonic r²SCAN+rVV10 modes and Allen–Feldman diffusivities of our DFT code, with the cells pooled. A participation ratio is 1 where all atoms share a mode's energy equally.", "known_error": "They weren't checked against measurements. In four cells of various glasses, VASP's wavenumbers agreed within about 5 cm⁻¹ (root mean square). So small a cell describes the lowest band poorly, and overstates a localised mode's participation ratio.", "columns": ["per cent of the modes", "their mean diffusivity in mm²/s", "per cent of the conductivity at 300 K", "their mean participation ratio at Γ", "per cent of the infrared intensity at Γ, by the Born charges of every cell"], "by_wavenumber_per_cm": {"0 to 50": [1.4, 0.941, 5.5, 0.17, 0.2], "50 to 100": [6.6, 0.518, 14.1, 0.23, 0.8], "100 to 150": [8.9, 0.427, 15.5, 0.27, 1.4], "150 to 200": [8.7, 0.374, 12.9, 0.34, 3.2], "200 to 250": [8.5, 0.318, 10.3, 0.39, 5.7], "250 to 300": [7.4, 0.274, 7.4, 0.38, 7.5], "300 to 350": [6.6, 0.256, 5.8, 0.36, 8.3], "350 to 400": [6.3, 0.238, 4.9, 0.33, 8.4], "400 to 450": [6.4, 0.229, 4.4, 0.31, 8.0], "450 to 500": [6.4, 0.257, 4.6, 0.31, 12.2], "500 to 550": [6.3, 0.266, 4.3, 0.3, 10.0], "550 to 600": [5.4, 0.251, 3.1, 0.26, 10.0], "600 to 650": [5.0, 0.252, 2.6, 0.25, 7.0], "650 to 700": [4.4, 0.244, 2.0, 0.22, 5.5], "700 to 750": [4.1, 0.194, 1.3, 0.18, 4.0], "750 to 800": [3.5, 0.147, 0.8, 0.12, 3.1], "800 to 850": [2.6, 0.105, 0.4, 0.09, 2.4], "850 to 900": [1.1, 0.064, 0.1, 0.04, 1.3], "900 to 950": [0.3, 0.029, 0.0, 0.03, 0.5], "1000 to 1050": [0.1, 0.017, 0.0, 0.02, 0.4]}}, "dielectric_response": {"method": "Perturbation theory in r²SCAN+rVV10 by our DFT code, on a shifted 2×2×2 mesh, with the ions' part from the harmonic modes at Γ. One soft mode can dominate that part in a cell, so these are medians over every cell.", "known_error": "These weren't themselves checked against measurements. In 356 oxide cells both constants were a median 2% above those of a method in VASP, whose static constant erred by about 25% against measured oxides. That one was 1.6 to 1.8 times too high for five of nine films with much La or Zr, and only 0.4 to 0.6 of the four highest measured constants, those of Nb₂O₅, SrTa₂O₆, LaLuO₃ and a bismuth borate.", "electronic_dielectric_constant": 3.98, "static_dielectric_constant": 15.5, "mean_born_charges_e": {"Al": 3.0, "Hf": 4.83, "O": -2.13, "Sn": 4.1}}, "run_times": ["r²SCAN+rVV10 relaxation, perturbation theory with a field and Allen–Feldman sums in our DFT code, 6 runs (96 to 104 atoms): 614 to 701 s each on 16 vCPUs (AMD EPYC)."]}